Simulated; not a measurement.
{"formula": "Sc3Ge4", "space_group": "Cmcm", "property": "relaxed structure and formation energy", "method": {"name": "r²SCAN", "program": "dft", "known_error": "On alloys and other crystals with few anions or none in our tests, it missed measured formation enthalpies by 0.05 eV per atom and volumes by 1.5% on average. Its competing phases and elements may have used any of our builds. Put on one zero, their energies agreed within 0.13 meV per atom in nine of ten, but about one magnetic run in fifty ended in another state."}, "notes": ["A learned potential took the relaxation's first steps, and DFT finished it. No distortion of lower symmetry was looked for, except any that an order of spins or orbitals brings, so the crystal may be unstable against one.", "The hull is built from a list of measured and predicted phases of these elements, in the same method. Most of those were relaxed by a learned potential and then loosely by DFT, which in a few left the potential's cell as it was.", "In our tests the cohesive energies of 22 transition metals missed by 0.4 eV per atom on average, and a compound carries its elements' errors in proportion.", "The states at the Fermi level are averaged over about 0.1 eV.", "A label such as Sc1 counts that element's sites, in the structure's order.", "The formation energy is relative to hcp Sc (ferromagnetic in r²SCAN, unlike the real metal; the moments lower that metal by about 40 meV per Sc atom) and diamond Ge.", "Our list of phases has no other structure of this formula, so none was compared."], "structure": {"cell": {"a": 3.838, "b": 10.131, "c": 13.656}, "sites": [["Sc", "4c", 0, 0.0562, 0.25], ["Sc", "8f", 0, 0.3351, 0.0971], ["Ge", "4a", 0, 0, 0], ["Ge", "4c", 0, 0.7881, 0.25], ["Ge", "8f", 0, 0.3746, 0.6088]], "relaxed_in": "r²SCAN", "before_relaxation": {"source": "a calculated one from the Alexandria database", "space_group": "Cmcm", "cell": {"a": 3.855, "b": 10.158, "c": 13.742}, "sites": [["Sc", "4c", 0, 0.0563, 0.25], ["Sc", "8f", 0, 0.3343, 0.0974], ["Ge", "4a", 0, 0, 0], ["Ge", "4c", 0, 0.7888, 0.25], ["Ge", "8f", 0, 0.3754, 0.6085]]}}, "values": {"formation_energy_eV_per_atom": -0.741, "energy_above_hull_meV_per_atom": 26, "cohesive_energy_eV_per_atom": 4.68, "band_gap_eV": 0.0, "states_at_fermi_level_per_eV_per_atom": 0.3, "unenhanced_sommerfeld_coefficient_mJ_per_K2_per_mol_of_atoms": 0.7, "density_g_per_cm3": 5.32, "volume_Å3_per_atom": 18.96, "magnetic_order": "none", "dimensions_of_bonding": 3, "is_polar": false, "nearest_neighbours_Å": {"Ge–Ge": 2.54, "Sc–Ge": 2.72}, "neighbours": {"Sc1": "7 Ge (1 at 2.72, 4 at 2.81 and 2 at 3.03 Å) and 6 Sc (2 at 3.51 and 4 at 3.61 Å) [2 more Ge at 3.46 Å]", "Sc2": "8 Ge at 2.84 to 2.94 Å and 5 Sc (1 at 3.51, 2 at 3.61 and 2 at 3.70 Å) [1 more Ge at 3.64 Å]", "Ge1": "4 Ge at 2.74 Å and 4 Sc at 2.87 Å", "Ge2": "2 Ge at 2.54 Å and 7 Sc (1 at 2.72, 4 at 2.88 and 2 at 3.03 Å)", "Ge3": "3 Ge (1 at 2.54 and 2 at 2.74 Å) and 6 Sc at 2.81 to 2.94 Å"}, "lowest_mixture_of_other_formulas": [{"formula": "ScGe", "space_group": "Cmcm", "share_of_atoms": 0.857, "formation_energy_eV_per_atom": -0.895, "structure_is_from": "the Materials Project"}, {"formula": "Ge", "share_of_atoms": 0.143}], "energy_above_that_mixture_meV_per_atom": 26}, "notes_on_the_results": {"notes": ["The relaxed crystal is itself among the listed phases, one built by analogy with a form of Lu₃Ge₄.", "No lower state came from starting with parallel spins.", "Its electrons could fill whole bands, but these overlap the next by at least 1.47 eV."]}, "run_times": {"relaxation_and_ground_state": ["The learned potential PET-MAD, first guess at the structure, which DFT may not use (14 atoms): 11 s on 4 vCPUs (Intel Xeon).", "r²SCAN single point, 2 runs (14 atoms): 14 s (180 k-points, light settings) and 20 s (40 k-points, spin-polarised) on 4 vCPUs (AMD EPYC).", "r²SCAN single point, 3 runs (14 atoms): from 9 s (180 k-points, spin-polarised, light settings) to 11 s (450 k-points) on 16 vCPUs (AMD EPYC), summing to 30 s.", "r²SCAN relaxation (14 atoms, 160 k-points, 5 steps): 13 s on 16 vCPUs (AMD EPYC).", "r²SCAN single point with band energies (14 atoms, 160 k-points, bands at 169 k-points): 18 s on 16 vCPUs (AMD EPYC).", "Together these used 19 vCPU-minutes."]}}